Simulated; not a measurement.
{"material": "amorphous La₀.₇Er₀.₃O₁.₅ on InGaAs₂", "family": "amorphous insulators on silicon, germanium and other cubic channels", "design": {"channel": "InGaAs2", "host": "La", "guest": "Er", "share": 0.3, "nitrogen": 0}, "what": "one cell of amorphous La₀.₇Er₀.₃O₁.₅", "formula": "Er11La25O54", "method": "Quenched from the melt with the learned potential PET-MAD, which also gave the vibrations, and relaxed with its cell in r²SCAN (our DFT code). The gap with vibrations is from one snapshot, so its difference from the gap at rest is noisy. A gap is at Γ. It passes over one filled level for every 20 anions, and up to as many empty ones that are spread over fewer than ten atoms. The optical permittivity is from r²SCAN in VASP.", "check_against_measurements": {"summary": "This method failed its check, against internal photoemission from one group on 12 channels and photoemission from seven groups on silicon. Between channels, a change in the insulator's conduction edge over the channel's valence edge was 0.68 eV off (root mean square), where 0.5 was allowed and predicting no change gives 0.70. A change of insulator was 0.69 eV off for electrons, against 0.64, and 0.87 for holes, against 0.92. Without silica, both were about twice as far off as predicting no change. Against internal photoemission, the conduction edges of insulators other than silica lay 0.5 eV too low on silicon, on average, and 0.5 eV too high on germanium. Barriers for holes were 0.7 eV too high on average, and Al₂O₃'s and HfO₂'s on silicon 0.9 to 2.3 eV too high. Nine of the alloy channels weren't compared, SiGe among them. The channel's gap, which the barrier for electrons subtracts, is unchecked, as are the density, the permittivity and the bonds.", "properties": {}}, "known_limit": "Where our DFT code holds a lanthanide's 4f shell in the core, it uses pslibrary's PAW files with an added f projector. That projector was set by agreement with VASP, so a repeat in VASP isn't wholly independent.", "caveats": ["The learned potential treated Er as Y. DFT has Er with its 4f shell in the core, so the edges leave out any 4f levels.", "By our own rule, a cell is partly crystallised if its cations' strongest Bragg peak is over half a perfect crystal's. Glassy ones have 0.15 to 0.4 of it, and some lie between.", "The hybrid's gaps of these glasses can miss those of real films by about 2 eV either way. Silica's is 9.9 eV against a measured 8.9 (Afanas'ev and Stesmans, 2000)."], "quench_ps": 14.1, "partly_crystallised": true, "density_g_cm3": 6.954, "optical_permittivity_zz": 4.176, "gap_ev": {"r2scan": 3.863, "hse06": 4.843, "dielectric_dependent_pbe0": 5.493, "dielectric_dependent_pbe0_with_vibrations": 5.212}, "cations": {"Er": {"anions_around": 6.0, "median_bond_angstrom": 2.252}, "La": {"anions_around": 6.4, "median_bond_angstrom": 2.467}}, "largest_force_left_ev_angstrom": 0.079, "structure_from_learned_potential": {"lattice_angstrom": [[11.457, 0.0, 0.0], [0.0, 11.457, 0.0], [0.0, 0.0, 11.457]], "sites_fractional": [["La", 0.4805, 0.8649, 0.414], ["Er", 0.0692, 0.1724, 0.6373], ["La", 0.1331, 0.2615, 0.322], ["O", 0.9545, 0.3303, 0.6583], ["O", 0.9597, 0.3827, 0.3652], ["O", 0.3464, 0.8732, 0.9999], ["O", 0.4151, 0.3696, 0.6534], ["O", 0.9483, 0.1122, 0.7923], ["Er", 0.4371, 0.4669, 0.4644], ["O", 0.4286, 0.5606, 0.2985], ["La", 0.2517, 0.6762, 0.3114], ["O", 0.2902, 0.6323, 0.0732], ["O", 0.5255, 0.0511, 0.1714], ["O", 0.017, 0.11, 0.4543], ["La", 0.1674, 0.9496, 0.4244], ["O", 0.1731, 0.4395, 0.2144], ["O", 0.6768, 0.8266, 0.9978], ["O", 0.918, 0.6021, 0.6217], ["O", 0.7243, 0.56, 0.8711], ["La", 0.8353, 0.0204, 0.4705], ["O", 0.2548, 0.3637, 0.9622], ["O", 0.3785, 0.3069, 0.3508], ["Er", 0.5824, 0.1419, 0.9951], ["La", 0.8326, 0.9639, 0.885], ["La", 0.3417, 0.6984, 0.6547], ["O", 0.7806, 0.0773, 0.0649], ["O", 0.619, 0.4022, 0.4023], ["La", 0.3494, 0.1941, 0.5523], ["O", 0.9506, 0.8671, 0.0219], ["Er", 0.6817, 0.4221, 0.0065], ["O", 0.561, 0.3168, 0.8892], ["La", 0.658, 0.5806, 0.2759], ["O", 0.6726, 0.0788, 0.8263], ["Er", 0.581, 0.0228, 0.6574], ["O", 0.5555, 0.5435, 0.0848], ["O", 0.6222, 0.2757, 0.1271], ["Er", 0.3344, 0.0131, 0.1322], ["O", 0.4344, 0.1262, 0.7206], ["O", 0.0077, 0.2165, 0.1457], ["La", 0.7955, 0.3403, 0.4874], ["O", 0.0587, 0.6115, 0.3593], ["La", 0.1498, 0.8007, 0.0167], ["O", 0.9856, 0.8566, 0.5076], ["O", 0.7724, 0.6602, 0.425], ["O", 0.1485, 0.5831, 0.7063], ["La", 0.3055, 0.9844, 0.8072], ["La", 0.0055, 0.0048, 0.1714], ["O", 0.4976, 0.0657, 0.4698], ["O", 0.3438, 0.879, 0.2747], ["O", 0.8605, 0.6604, 0.1916], ["La", 0.5574, 0.2048, 0.3162], ["La", 0.9035, 0.4848, 0.7846], ["O", 0.41, 0.6076, 0.839], ["La", 0.5609, 0.4815, 0.7452], ["O", 0.172, 0.2959, 0.5239], ["La", 0.7291, 0.7066, 0.6068], ["O", 0.2944, 0.8004, 0.4879], ["La", 0.6872, 0.9183, 0.1753], ["O", 0.0232, 0.6061, 0.9526], ["O", 0.7631, 0.1807, 0.3366], ["O", 0.8539, 0.9249, 0.2906], ["O", 0.1484, 0.0263, 0.0137], ["La", 0.2129, 0.5458, 0.8946], ["Er", 0.8193, 0.2435, 0.1652], ["La", 0.0838, 0.2106, 0.9475], ["O", 0.2745, 0.5628, 0.4902], ["Er", 0.7872, 0.2285, 0.7635], ["O", 0.1884, 0.8069, 0.8119], ["Er", 0.9837, 0.5003, 0.2169], ["Er", 0.3738, 0.2692, 0.8379], ["O", 0.2001, 0.193, 0.7861], ["O", 0.0949, 0.8315, 0.2423], ["La", 0.8371, 0.6924, 0.9948], ["O", 0.451, 0.8772, 0.7019], ["O", 0.5283, 0.6118, 0.583], ["O", 0.6817, 0.8922, 0.5495], ["O", 0.5864, 0.7724, 0.2653], ["O", 0.8073, 0.436, 0.1546], ["La", 0.3647, 0.4377, 0.1524], ["O", 0.2169, 0.0401, 0.6007], ["O", 0.1985, 0.0805, 0.262], ["O", 0.855, 0.7913, 0.7776], ["La", 0.0895, 0.4872, 0.53], ["La", 0.03, 0.7637, 0.6853], ["Er", 0.9288, 0.7511, 0.348], ["O", 0.7357, 0.157, 0.5912], ["O", 0.7331, 0.4021, 0.6797], ["O", 0.3939, 0.1266, 0.9691], ["O", 0.8464, 0.3272, 0.922], ["La", 0.4785, 0.7163, 0.0004]]}, "structure_after_r2scan": {"lattice_angstrom": [[11.092, 0.05, 0.114], [0.05, 11.875, 0.057], [0.114, 0.057, 11.198]], "sites_fractional": [["La", 0.4959, 0.8639, 0.401], ["Er", 0.065, 0.1837, 0.6282], ["La", 0.139, 0.263, 0.3074], ["O", 0.9553, 0.3387, 0.6368], ["O", 0.9527, 0.3762, 0.3375], ["O", 0.3336, 0.8846, 0.9987], ["O", 0.4213, 0.3481, 0.6559], ["O", 0.9296, 0.1193, 0.7712], ["Er", 0.4377, 0.4597, 0.4747], ["O", 0.4316, 0.5622, 0.3115], ["La", 0.2561, 0.6807, 0.3151], ["O", 0.2872, 0.6483, 0.0883], ["O", 0.5388, 0.0415, 0.1792], ["O", 0.0146, 0.1158, 0.4544], ["La", 0.1702, 0.9532, 0.4207], ["O", 0.177, 0.4346, 0.1989], ["O", 0.6722, 0.8269, 0.9722], ["O", 0.8963, 0.6017, 0.585], ["O", 0.7156, 0.5516, 0.8709], ["La", 0.8388, 0.0222, 0.4822], ["O", 0.3385, 0.4005, 0.9491], ["O", 0.3845, 0.307, 0.3509], ["Er", 0.5983, 0.1391, 0.0086], ["La", 0.8325, 0.9478, 0.8564], ["La", 0.3597, 0.707, 0.6509], ["O", 0.7955, 0.0887, 0.0685], ["O", 0.6207, 0.4095, 0.3966], ["La", 0.3539, 0.1866, 0.5592], ["O", 0.919, 0.8598, 0.0368], ["Er", 0.6874, 0.4148, 0.0071], ["O", 0.5869, 0.2928, 0.8846], ["La", 0.6525, 0.5907, 0.2809], ["O", 0.6668, 0.071, 0.8366], ["Er", 0.5877, 0.0166, 0.6616], ["O", 0.5651, 0.5391, 0.0889], ["O", 0.6311, 0.277, 0.1333], ["Er", 0.3466, 0.0106, 0.1361], ["O", 0.4258, 0.0992, 0.7328], ["O", 0.0114, 0.2144, 0.1385], ["La", 0.7906, 0.3377, 0.4898], ["O", 0.0569, 0.6142, 0.354], ["La", 0.134, 0.7949, 0.0281], ["O", 0.9956, 0.8584, 0.5017], ["O", 0.7185, 0.7493, 0.4255], ["O", 0.1049, 0.5542, 0.7287], ["La", 0.2612, 0.9942, 0.8198], ["La", 0.996, 0.0126, 0.1623], ["O", 0.5108, 0.0513, 0.4715], ["O", 0.3427, 0.8811, 0.2747], ["O", 0.8451, 0.662, 0.2099], ["La", 0.5619, 0.1974, 0.3207], ["La", 0.8912, 0.4862, 0.7637], ["O", 0.407, 0.6268, 0.8412], ["La", 0.543, 0.4761, 0.7657], ["O", 0.1783, 0.2949, 0.5158], ["La", 0.71, 0.7246, 0.6231], ["O", 0.2935, 0.8033, 0.4867], ["La", 0.7066, 0.9065, 0.1568], ["O", 0.0313, 0.6051, 0.0148], ["O", 0.7675, 0.1847, 0.3443], ["O", 0.8532, 0.9304, 0.298], ["O", 0.1081, 0.019, 0.9745], ["La", 0.2169, 0.5483, 0.9073], ["Er", 0.8317, 0.2646, 0.1852], ["La", 0.0312, 0.2086, 0.9296], ["O", 0.2754, 0.5654, 0.5093], ["Er", 0.7539, 0.2287, 0.7689], ["O", 0.1859, 0.8009, 0.8007], ["Er", 0.9927, 0.5156, 0.2016], ["Er", 0.3819, 0.2531, 0.8465], ["O", 0.1941, 0.2072, 0.7934], ["O", 0.0887, 0.8329, 0.2408], ["La", 0.828, 0.68, 0.996], ["O", 0.5182, 0.8409, 0.6242], ["O", 0.5278, 0.5874, 0.5932], ["O", 0.7585, 0.9176, 0.6528], ["O", 0.5696, 0.7659, 0.2115], ["O", 0.8204, 0.444, 0.1357], ["La", 0.384, 0.4361, 0.1583], ["O", 0.2081, 0.0472, 0.6071], ["O", 0.2015, 0.0808, 0.2498], ["O", 0.8792, 0.7494, 0.7977], ["La", 0.0879, 0.4807, 0.5218], ["La", 0.0357, 0.743, 0.6691], ["Er", 0.9248, 0.7593, 0.3508], ["O", 0.7134, 0.1601, 0.5939], ["O", 0.7195, 0.3955, 0.6814], ["O", 0.3983, 0.134, 0.9911], ["O", 0.8534, 0.3269, 0.9081], ["La", 0.4766, 0.7266, 0.019]]}, "run_times": ["r²SCAN and HSE06 on the channel's crystal in our DFT code (8 atoms): 279 s on 16 vCPUs (AMD EPYC).", "melt, quench and vibrations of the glass with PET-MAD, 6 runs (90 atoms): 1,551 to 2,397 s each on 4 vCPUs (AMD EPYC).", "r²SCAN relaxation of the glass in our DFT code, 6 runs (90 atoms): 178 to 2,079 s each on 16 vCPUs (AMD EPYC, Intel Xeon).", "levels of the glass in our DFT code, once with HSE06 and twice with dielectric-dependent PBE0, 6 runs (90 atoms): 244 to 489 s each on 16 vCPUs (AMD EPYC, Intel Xeon).", "melt and quench of the insulator on the channel with PET-MAD, 10 runs (225 atoms): 413 to 1,652 s each on 16 vCPUs (AMD EPYC, Intel Xeon).", "r²SCAN relaxation of the stack in our DFT code, 10 runs (225 atoms): 401 to 1,061 s each on 16 vCPUs (Intel Xeon)."]}